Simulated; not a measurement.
{"formula": "CaZrO3", "space_group": "Pnma", "property": "phonon spectrum", "method": {"name": "harmonic phonons by finite displacements in r²SCAN", "program": "The DFT code for the forces and phonopy 4.13 for the interpolation, with our own scripts for the force constants and sums", "known_error": "In our tests of r²SCAN on insulators without moments, the highest optical frequency at Γ, without any longitudinal shift, was typically 1.3% from the measured one (91 crystals) and the entropy at 298 K 1.2% (62), with nine in ten within about 6 and 4%, but one soft polar mode was 30% too low."}, "notes": ["The force constants are from frozen waves at 8 distinct wavevectors, on a superlattice that is at least 11 Å across.", "The LO–TO splitting is from Born charges and ε∞ found by perturbation theory with r²SCAN.", "The sums over the modes are given whether or not the crystal survives to each temperature, and leave out anharmonicity and thermal expansion.", "An instability between the calculated wavevectors could be missed, as could a weak one to a uniform strain.", "The Debye temperature is that of a Debye spectrum with the same mean frequency, and can lie far from the usual one, which rests on the sound waves.", "The dispersion's lines are in the reciprocal axes of the conventional cell, and run from Γ up to the wave that doubles the primitive cell. A point with * is interpolated, which is least sure for the lowest branches, and can make a real mode imaginary. At ζ = 0 the longitudinal modes have their shift for that direction.", "Wavevectors q are in the reciprocal axes of the conventional cell.", "The remaining notes are on the crystal's structure and ground state.", "The gap in r²SCAN is typically 20 to 30% too narrow, by our tests."], "caution": "The crystal's structure or ground state is in some doubt; see the notes after the results.", "structure": {"cell": {"a": 5.771, "b": 8.013, "c": 5.579}, "sites": [["Ca", "4c", 0.0516, 0.25, 0.4862], ["Zr", "4a", 0, 0, 0], ["O", "4c", 0.4583, 0.25, 0.6078], ["O", "8d", 0.2002, 0.5573, 0.6975]], "relaxed_in": "r²SCAN", "starting_structure": "a measured one from the Crystallography Open Database"}, "values": {"has_imaginary_modes": false, "highest_frequency_cm-1": 770, "optical_frequencies_at_gamma_cm-1": [91, 103, 125, 132, 139, 140, 144, 160, 173, 174, 181, 186, 191, 192, 192, 209, 213, 213, 214, 228, 243, 244, 254, 263, 272, 272, 279, 282, 292, 307, 319, 340, 341, 349, 350, 356, 366, 382, 409, 413, 423, 428, 435, 450, 464, 469, 486, 489, 493, 494, 512, 536, 543, 550, 707, 750, 770], "frequencies_at_zone_boundary_cm-1": {"q = (1/2, 0, 1/2)": [66, 66, 99, 99, 125, 125, 131, 131, 149, 149, 151, 151, 156, 156, 190, 190, 202, 202, 205, 205, 230, 230, 244, 244, 247, 247, 259, 259, 277, 277, 304, 304, 311, 311, 355, 355, 366, 366, 379, 379, 397, 397, 399, 399, 454, 454, 471, 471, 475, 475, 485, 485, 508, 508, 540, 540, 721, 721, 743, 743], "q = (0, 1/2, 0)": [80, 80, 84, 84, 108, 108, 144, 144, 148, 148, 163, 163, 179, 179, 192, 192, 198, 198, 203, 203, 227, 227, 243, 243, 257, 257, 258, 258, 276, 276, 306, 306, 319, 319, 333, 333, 351, 351, 361, 361, 413, 413, 421, 421, 453, 453, 466, 466, 477, 477, 497, 497, 511, 511, 546, 546, 709, 709, 761, 761], "q = (1/2, 0, 0)": [98, 98, 104, 104, 118, 118, 131, 131, 146, 146, 160, 160, 177, 177, 187, 187, 198, 198, 210, 210, 234, 234, 249, 249, 251, 251, 288, 288, 301, 301, 306, 306, 316, 316, 332, 332, 346, 346, 374, 374, 390, 390, 410, 410, 454, 454, 475, 475, 475, 475, 515, 515, 521, 521, 530, 530, 736, 736, 744, 744], "q = (1/2, 1/2, 0)": [99, 99, 99, 99, 127, 127, 127, 127, 143, 143, 143, 143, 196, 196, 196, 196, 212, 212, 212, 212, 247, 247, 247, 247, 273, 273, 273, 273, 293, 293, 293, 293, 320, 320, 320, 320, 369, 369, 369, 369, 394, 394, 394, 394, 463, 463, 463, 463, 508, 508, 508, 508, 523, 523, 523, 523, 742, 742, 742, 742], "q = (0, 0, 1/2)": [99, 99, 105, 105, 117, 117, 129, 129, 131, 131, 143, 143, 181, 181, 192, 192, 211, 211, 213, 213, 223, 223, 245, 245, 251, 251, 258, 258, 301, 301, 306, 306, 331, 331, 331, 331, 350, 350, 370, 370, 389, 389, 389, 389, 475, 475, 475, 475, 489, 489, 506, 506, 520, 520, 524, 524, 732, 732, 745, 745], "q = (0, 1/2, 1/2)": [102, 102, 111, 111, 112, 112, 118, 118, 138, 138, 151, 151, 177, 177, 188, 188, 213, 213, 214, 214, 227, 227, 250, 250, 258, 258, 264, 264, 295, 295, 315, 315, 327, 327, 333, 333, 357, 357, 357, 357, 388, 388, 394, 394, 478, 478, 478, 478, 500, 500, 511, 511, 513, 513, 521, 521, 739, 739, 741, 741], "q = (1/2, 1/2, 1/2)": [114, 114, 114, 114, 128, 128, 128, 128, 139, 139, 139, 139, 170, 170, 170, 170, 196, 196, 196, 196, 229, 229, 229, 229, 282, 282, 282, 282, 291, 291, 291, 291, 345, 345, 345, 345, 364, 364, 364, 364, 388, 388, 388, 388, 466, 466, 466, 466, 491, 491, 491, 491, 520, 520, 520, 520, 734, 734, 734, 734]}, "dispersion_cm-1": {"(ζ, 0, 0)": {"ζ = 0": [0, 0, 0, 91, 103, 131, 132, 139, 140, 144, 160, 173, 174, 181, 186, 191, 192, 204, 209, 213, 213, 219, 227, 243, 251, 254, 263, 272, 279, 282, 292, 307, 318, 340, 341, 349, 350, 356, 366, 382, 397, 409, 423, 423, 428, 435, 450, 464, 469, 489, 493, 494, 512, 536, 543, 550, 707, 726, 750, 770], "ζ = 1/4*": [63, 63, 110, 115, 121, 126, 129, 131, 131, 142, 145, 166, 173, 175, 183, 184, 192, 201, 208, 215, 217, 230, 250, 251, 253, 255, 275, 279, 289, 292, 295, 304, 318, 333, 337, 338, 347, 352, 359, 387, 390, 400, 417, 426, 435, 438, 461, 474, 481, 487, 491, 497, 516, 535, 536, 545, 717, 729, 746, 765], "ζ = 1/2": [98, 98, 104, 104, 118, 118, 131, 131, 146, 146, 160, 160, 177, 177, 187, 187, 198, 198, 210, 210, 234, 234, 249, 249, 251, 251, 288, 288, 301, 301, 306, 306, 316, 316, 332, 332, 346, 346, 374, 374, 390, 390, 410, 410, 454, 454, 475, 475, 475, 475, 515, 515, 521, 521, 530, 530, 736, 736, 744, 744]}, "(0, ζ, 0)": {"ζ = 0": [0, 0, 0, 103, 121, 125, 132, 139, 144, 154, 160, 173, 174, 181, 186, 191, 192, 192, 213, 213, 214, 227, 243, 244, 254, 263, 270, 272, 272, 282, 292, 293, 307, 319, 340, 349, 350, 356, 366, 382, 409, 413, 423, 425, 428, 435, 450, 465, 469, 486, 493, 494, 512, 536, 543, 550, 707, 709, 750, 770], "ζ = 1/4*": [43, 46, 80, 100, 111, 114, 122, 137, 159, 160, 169, 170, 173, 175, 179, 191, 196, 197, 211, 213, 214, 219, 247, 247, 249, 265, 268, 273, 274, 279, 282, 307, 309, 320, 338, 344, 351, 355, 358, 374, 409, 415, 419, 428, 437, 442, 463, 469, 469, 483, 487, 497, 509, 529, 544, 549, 708, 709, 753, 768], "ζ = 1/2": [80, 80, 84, 84, 108, 108, 144, 144, 148, 148, 163, 163, 179, 179, 192, 192, 198, 198, 203, 203, 227, 227, 243, 243, 257, 257, 258, 258, 276, 276, 306, 306, 319, 319, 333, 333, 351, 351, 361, 361, 413, 413, 421, 421, 453, 453, 466, 466, 477, 477, 497, 497, 511, 511, 546, 546, 709, 709, 761, 761]}, "(0, 0, ζ)": {"ζ = 0": [0, 0, 0, 91, 103, 125, 137, 139, 140, 144, 160, 173, 174, 186, 191, 192, 192, 193, 209, 213, 214, 227, 243, 244, 254, 263, 272, 272, 279, 280, 282, 292, 307, 319, 340, 341, 350, 356, 366, 380, 409, 413, 423, 428, 435, 450, 460, 464, 469, 486, 489, 493, 494, 536, 543, 550, 707, 720, 750, 770], "ζ = 1/4*": [60, 63, 102, 108, 110, 126, 128, 134, 139, 146, 147, 148, 166, 173, 176, 193, 197, 199, 213, 215, 225, 229, 245, 257, 259, 260, 263, 269, 274, 294, 303, 306, 313, 320, 336, 339, 346, 353, 357, 375, 392, 395, 408, 419, 451, 461, 471, 475, 480, 489, 490, 501, 504, 533, 535, 541, 718, 722, 744, 765], "ζ = 1/2": [99, 99, 105, 105, 117, 117, 129, 129, 131, 131, 143, 143, 181, 181, 192, 192, 211, 211, 213, 213, 223, 223, 245, 245, 251, 251, 258, 258, 301, 301, 306, 306, 331, 331, 331, 331, 350, 350, 370, 370, 389, 389, 389, 389, 475, 475, 475, 475, 489, 489, 506, 506, 520, 520, 524, 524, 732, 732, 745, 745]}}, "density_of_states": {"bin_width_cm-1": 40, "percent_of_modes": [0, 1, 8, 11, 10, 9, 9, 9, 8, 7, 3, 7, 9, 4, 0, 0, 0, 1, 6, 0]}, "mean_frequency_cm-1": 324, "mean_frequency_by_element_cm-1": {"Ca": 206, "Zr": 228, "O": 395}, "debye_temperature_of_the_mean_frequency_K": 622, "widest_gap_cm-1": 157, "branch_groups": [{"branches": 56, "range_cm-1": [0, 550], "kinetic_energy_percent": {"O": 58, "Ca": 21, "Zr": 21}}, {"branches": 4, "range_cm-1": [707, 770], "kinetic_energy_percent": {"O": 95}}], "zero_point_energy_meV_per_atom": 60.3, "vibrational_free_energy_meV_per_atom": {"50 K": 60, "100 K": 59, "200 K": 50, "298 K": 33, "600 K": -57, "1000 K": -233}, "vibrational_entropy_J_per_K_mol_atoms": {"50 K": 0.9, "100 K": 4.5, "200 K": 13.0, "298 K": 20.3, "600 K": 35.7, "1000 K": 48.0}, "isochoric_heat_capacity_J_per_K_mol_atoms": {"50 K": 2.6, "100 K": 8.3, "200 K": 16.3, "298 K": 20.0, "600 K": 23.5, "1000 K": 24.4}, "isochoric_specific_heat_at_298_K_J_per_g_K": 0.557, "mean_on_site_force_constant_N_per_m": {"Ca": 119, "Zr": 354, "O": 174}, "rms_displacement_along_one_axis_at_298_K_Å": {"Ca": 0.086, "Zr": 0.059, "O": 0.085}, "rms_displacement_along_one_axis_at_0_K_Å": {"Ca": 0.049, "Zr": 0.032, "O": 0.058}, "rms_displacement_by_axis_at_298_K_Å": {"Ca": {"a": 0.08, "b": 0.094, "c": 0.084}, "Zr": {"a": 0.058, "b": 0.059, "c": 0.06}, "O": {"a": 0.083, "b": 0.089, "c": 0.083}}}, "measured": ["Measured: heat capacity 23.88 cal/(mol K), or 19.98 J/(K·mol of atoms) (298 K).", "Measured: heat capacity 99.2 J/(mol K) (300 K).", "Measured: heat capacity 96.57 J/(mol K) (perovskite, 298.15 K).", "Measured: standard entropy 100.08 J/(mol K), or 20.016 J/(K·mol of atoms) (298 K).", "Measured: standard entropy 100.08 J/(mol K) (perovskite, 298.15 K)."], "ground_state": {"method": "r²SCAN", "program": "dft", "energy_above_hull_meV_per_atom": 0, "magnetic_order": "none"}, "notes_on_the_results": {"notes": ["The optical frequencies at Γ are without the shift of the longitudinal modes, which takes none above the highest.", "The zone's boundary is listed only where a wave doubles the cell. The softest mode there has 41% of its kinetic energy on Ca, 36% on O and 23% on Zr, and moves the atoms mostly along b.", "The remaining notes are on the crystal's structure and ground state.", "Learned potentials relaxed some other structures of this formula and put them higher, and DFT didn't calculate them, so one may still be lower."]}, "run_times": {"this_property": ["r²SCAN single point, 21 runs (20 atoms, 32 k-points): 23 to 31 s each on 4 vCPUs (Intel Xeon), summing to 9.4 min.", "r²SCAN single point, 60 runs (40 atoms, 16 k-points): 6 to 23 s each on 16 vCPUs, summing to 15 min.", "r²SCAN DFPT permittivity and Born charges with their ground state (20 atoms, 36 k-points, further k-points of its own for the field's response): 13 s on 16 vCPUs (AMD EPYC).", "phonopy, phonon spectrum and thermal properties from given force constants (20 atoms): 7 s on 4 vCPUs (Intel Xeon).", "phonopy, phonon density of states from given force constants (20 atoms): 2 s on 4 vCPUs (Intel Xeon).", "phonopy, phonon dispersion from given force constants (20 atoms): 2 s on 4 vCPUs (Intel Xeon).", "Together these used 4.6 vCPU-hours."]}}